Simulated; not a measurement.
{"formula": "La2CuSbS6", "space_group": "P2_1/c", "property": "relaxed structure and formation energy", "method": {"name": "r²SCAN", "program": "dft", "known_error": "On compounds other than oxides and halides in our tests, it missed measured formation enthalpies by 0.06 eV per atom and volumes by 1.6% on average. Its competing phases and elements may have used any of our builds. Put on one zero, their energies agreed within 0.13 meV per atom in nine of ten, but about one magnetic run in fifty ended in another state."}, "notes": ["A learned potential took the relaxation's first steps, and DFT finished it. No distortion of lower symmetry was looked for, except any that an order of spins or orbitals brings, so the crystal may be unstable against one.", "The values with spin–orbit coupling rest on a further run, with no atom moved. All the others leave it out.", "The hull is built from a list of measured and predicted phases of these elements, in the same method. Most of those were relaxed by a learned potential and then loosely by DFT, which in a few left the potential's cell as it was.", "In our tests the cohesive energies of 22 transition metals missed by 0.4 eV per atom on average, and a compound carries its elements' errors in proportion.", "A label such as S1 counts that element's sites, in the structure's order.", "Our list of phases has no other structure of this formula, so none was compared.", "r²SCAN puts Cu's and Ag's filled d levels too high, so such a compound's gap is typically 0.6 to 1.1 eV too narrow, and can close."], "caution": "Some of these results are doubtful; see the notes after them.", "structure": {"cell": {"a": 6.542, "b": 7.243, "c": 11.32, "beta": 124.36}, "sites": [["La", "4e", 0.2125, 0.1018, 0.7492], ["Cu", "2a", 0, 0, 0], ["Sb", "2d", 0.5, 0, 0.5], ["S", "4e", 0.1289, 0.1841, 0.4486], ["S", "4e", 0.266, 0.6886, 0.4513], ["S", "4e", 0.3517, 0.0208, 0.241]], "relaxed_in": "r²SCAN", "before_relaxation": {"source": "a calculated one from the Alexandria database", "space_group": "P2_1/c", "cell": {"a": 6.607, "b": 7.289, "c": 11.313, "beta": 124.85}, "sites": [["La", "4e", 0.2123, 0.1038, 0.7489], ["Cu", "2a", 0, 0, 0], ["Sb", "2d", 0.5, 0, 0.5], ["S", "4e", 0.1265, 0.1835, 0.447], ["S", "4e", 0.2663, 0.6876, 0.4512], ["S", "4e", 0.355, 0.0247, 0.2376]]}}, "values": {"formation_energy_eV_per_atom": -1.35, "energy_above_hull_meV_per_atom": 74, "cohesive_energy_eV_per_atom": 4.55, "band_gap_eV": 0.0, "states_at_fermi_level_per_eV_per_atom": 0.05, "unenhanced_sommerfeld_coefficient_mJ_per_K2_per_mol_of_atoms": 0.11, "density_g_per_cm3": 4.92, "volume_Å3_per_atom": 22.14, "magnetic_order": "none", "formation_energy_with_spin_orbit_eV_per_atom": -1.347, "band_gap_with_spin_orbit_eV": 0.0, "states_at_fermi_level_with_spin_orbit_per_eV_per_atom": 0.05, "dimensions_of_bonding": 3, "is_polar": false, "nearest_neighbours_Å": {"Cu–S": 2.38, "Sb–S": 2.52, "La–S": 2.9}, "neighbours": {"La": "8 S at 2.90 to 3.24 Å [1 more S at 3.86 Å]", "Cu": "6 S (2 at 2.38, 2 at 2.51 and 2 at 2.61 Å) [CuS₆ octahedron, angles 86 to 94°]", "Sb": "6 S (2 at 2.52, 2 at 2.53 and 2 at 2.60 Å) [SbS₆ octahedron]", "S1": "1 Sb at 2.53 Å, 1 Cu at 2.61 Å (Sb–S–Cu 143°) and 3 La (1 at 2.94, 1 at 3.03 and 1 at 3.18 Å)", "S2": "1 Cu at 2.51 Å, 1 Sb at 2.60 Å (Cu–S–Sb 145°) and 3 La (1 at 2.98, 1 at 3.04 and 1 at 3.24 Å)", "S3": "1 Cu at 2.38 Å, 1 Sb at 2.52 Å (Cu–S–Sb 145°) and 2 La at 2.90 and 2.93 Å"}, "shortest_distances_of_other_pairs_Å": {"La–Cu": 3.71, "La–Sb": 3.73}, "lowest_mixture_of_other_formulas": [{"formula": "LaS2", "space_group": "Pnma", "share_of_atoms": 0.322, "formation_energy_eV_per_atom": -2.15, "structure_is_from": "the Materials Project"}, {"formula": "Cu9Sb4S12", "space_group": "R3", "share_of_atoms": 0.278, "formation_energy_eV_per_atom": -0.347, "structure_is_by_analogy": true}, {"formula": "La10S19", "space_group": "P4_2/n", "share_of_atoms": 0.215, "formation_energy_eV_per_atom": -2.214, "structure_is_from": "the Materials Project"}, {"formula": "LaSb3S6", "space_group": "P2_1/m", "share_of_atoms": 0.185, "formation_energy_eV_per_atom": -0.859, "structure_is_from": "OQMD"}], "energy_above_that_mixture_meV_per_atom": 74}, "notes_on_the_results": {"notes": ["The states at the Fermi level are averaged over about 0.1 eV. Its bands overlap so little that this average may be what gives it most of them, so they and the Sommerfeld coefficient are only rough.", "Through its 8 S, La shares faces with 1 Cu and 1 Sb, edges with 4 La, 2 Cu and 2 Sb, and corners with 6 La, 1 Cu and 1 Sb. Through its 6 S, Cu shares faces with 2 La, edges with 4 La, and corners with 2 La and 6 Sb. Through its 6 S, Sb shares faces with 2 La, edges with 4 La, and corners with 2 La and 6 Cu.", "The formation energy is relative to double hcp La, fcc Cu, rhombohedral Sb and orthorhombic S₈.", "No lower state came from starting with parallel or opposed spins.", "It has no gap, as the valence and conduction bands overlap, by at least 0.08 eV.", "With spin–orbit coupling it has no gap, as the valence and conduction bands overlap by at least 0.07 eV. Without it there is none, as they overlap by at least 0.08 eV. The two overlaps come from different k-points, so a change in them needn't all be the coupling's."]}, "run_times": {"relaxation_and_ground_state": ["The learned potential PET-MAD, first guess at the structure, which DFT may not use (20 atoms): 9 s on 4 vCPUs (AMD EPYC).", "r²SCAN single point (20 atoms, 24 k-points, spin-polarised): 28 s on 4 vCPUs (AMD EPYC).", "r²SCAN single point, 13 runs: from 8 s (20 atoms, 80 k-points, light settings) to 30 s (40 atoms, 40 k-points, spin-polarised, light settings) on 16 vCPUs (AMD EPYC), summing to 3.6 min.", "r²SCAN relaxation (20 atoms, 96 k-points, 7 steps): 30 s on 16 vCPUs (AMD EPYC).", "r²SCAN single point with band energies, 2 runs (20 atoms, 96 k-points): 24 s (bands at 43 k-points) and 31 s (bands at 164 k-points) on 16 vCPUs (AMD EPYC).", "r²SCAN single point with density of states (20 atoms, 54 k-points, 432-point k-mesh for the density of states): 30 s on 16 vCPUs (AMD EPYC).", "r²SCAN+SOC single point with density of states (20 atoms, 54 k-points, 432-point k-mesh for the density of states): 12 min on 16 vCPUs (AMD EPYC).", "r²SCAN+SOC single point with band energies (20 atoms, 54 k-points, bands at 14 k-points): 33 s on 16 vCPUs (AMD EPYC).", "Together these used 4.7 vCPU-hours."]}}